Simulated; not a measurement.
{"formula": "Hf2Zr6Fe", "space_group": "P-62m", "property": "magnetocrystalline anisotropy and orbital moments", "method": {"name": "r²SCAN with spin–orbit coupling, in the projected form, by second variation, summed by tetrahedra", "program": "dft", "known_error": "On 20 ferromagnetic metals in our tests, given their measured structures and orders, it had the measured easy direction for 16 and the anisotropy constant within a factor of two for 10, but another order can reverse its sign. r²SCAN has no unique form for spins that can tilt. On 60 random magnets with small cells, in the DFT code but with smearing, older PAW data and coarser k-meshes, the spin–orbit part in its multicollinear form, which we trust less, differed from the projected form's by a median of 21%, and had the other sign for 6. In the projected form, second variation came within 10% of self-consistent runs for 56 of the 58 of those that had both."}, "notes": ["With so heavy an element, second variation can be a third off a self-consistent result.", "The anisotropy is for 0 K, and includes the dipolar energy. We haven't tested the orbital moments against measurements.", "An element's sites are numbered as they come in the structure.", "The remaining notes are on the crystal's structure and ground state.", "r²SCAN puts the magnetic metals Cr, Fe and Co too low in energy beside many of their compounds, so one that has been made can seem unstable, most of all where that element is among its competing phases.", "r²SCAN can give a metal moments that are too large, or that the real one lacks, and can choose the wrong order."], "values": {"anisotropy_constant_MJ_per_m3": -0.29, "anisotropy_energy_meV_per_magnetic_atom": -0.36, "easy_plane_at_right_angles_to": "c", "direction_is_clear_of_the_k_point_error": true, "orbital_moments_μB": {"spins along c": {"Zr1": -0.008, "Zr2": 0.001, "Fe": 0.019}, "spins along a": {"Zr1": -0.006, "Zr2": -0.006, "Fe": 0.019}}}, "structure": {"cell": {"a": 8.299, "c": 3.295}, "sites": [["Hf", "2c", "1/3", "2/3", 0], ["Zr", "3f", 0.2454, 0, 0], ["Zr", "3g", 0.6139, 0, 0.5], ["Fe", "1b", 0, 0, 0.5]], "relaxed_in": "r²SCAN", "starting_structure": "a calculated one from the Alexandria database"}, "ground_state": {"method": "r²SCAN", "program": "dft", "energy_above_hull_meV_per_atom": 100, "magnetic_order": "antiferromagnetic"}, "notes_on_the_results": {"notes": ["In the calculated order, spins are parallel out to 6.59 Å, and opposed in 2/3 of the Fe–Fe pairs at 8.30 Å and in 2/3 at 8.93 Å. The real crystal's pattern can be another.", "Spin–orbit coupling is added to the collinear state by second variation. In r²SCAN the spin moments within atomic spheres are Zr1 ±0.15, Zr2 ±0.04, Fe ±1.42 μB.", "The spins lie in the plane at right angles to c. Along c they cost 0.359 meV per magnetic atom more, so K = −0.292 MJ/m³, to within about 0.097 from the k-points and how they are summed. The order has less symmetry than the crystal, and this is for the domain whose spins are reversed by the shortest step along [110] and kept by that along a.", "In meV per magnetic atom, the energy along a less that along c is made of −0.127 from spin–orbit coupling in second variation with smearing, −0.237 from removing the smearing and +0.005 from the dipolar fields between the atoms (without a sample's shape). Half the change in each element's spin–orbit energy is Hf −0.331, Zr +0.150, Fe +0.087. That splits what two elements cause together equally between them, and would add up to the first part if second order were exact. The shares leave out what removing the smearing adds, so they are at best a rough guide to which element causes the anisotropy.", "Orbital moments are means over a site's atoms, projected on orthogonalised (Löwdin) atomic orbitals, in second variation, and positive where parallel to the atom's spin.", "The dipolar part is summed over the spin density of the run without spin–orbit coupling. It leaves out each atom's field on itself, taking an atom to be all the points that lie nearest to it. With touching spheres as the atoms, it would be +0.004 meV per magnetic atom, in place of +0.005.", "In its projected form, r²SCAN sees the spin density only along the direction that is being tested, so a tilt of the spins away from that direction has no exchange field.", "The finest k-mesh has 3,240 points. The directions' energies are summed on it by tetrahedra, which have no smearing but converge more slowly with the k-mesh. The density, the spin and orbital moments and the elements' shares have a Gaussian smearing of 0.1 eV. The PAW data and the cutoff, of 561 eV, are the defaults of the DFT code."]}, "run_times": {"this_property": ["r²SCAN single point (18 atoms, 120 k-points, spin-polarised): 59 s on 8 vCPUs (Intel Xeon).", "NumPy and SciPy, dipolar sum over the spin density: 8 s on 8 vCPUs (Intel Xeon).", "r²SCAN single point with force-theorem magnetic anisotropy, continued from the converged state, 2 runs (18 atoms, 120 k-points, spin-polarised): 14 min (960-point k-mesh for the non-self-consistent bands) and 35 min (3,240-point k-mesh for the non-self-consistent bands) on 8 vCPUs (Intel Xeon).", "Together these used 6.7 vCPU-hours."]}}